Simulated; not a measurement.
{"formula": "CoAs3", "space_group": "Im-3", "property": "phonon spectrum", "method": {"name": "harmonic phonons by finite displacements in r²SCAN", "program": "The DFT code for the forces and phonopy 4.13 for the interpolation, with our own scripts for the force constants and sums", "known_error": "In our tests of r²SCAN on insulators without moments, the highest optical frequency at Γ, without any longitudinal shift, was typically 1.3% from the measured one (91 crystals) and the entropy at 298 K 1.2% (62), with nine in ten within about 6 and 4%, but one soft polar mode was 30% too low."}, "notes": ["The force constants are from frozen waves at 3 distinct wavevectors, on a superlattice that is at least 14 Å across.", "The sums over the modes are given whether or not the crystal survives to each temperature, and leave out anharmonicity and thermal expansion.", "An instability between the calculated wavevectors could be missed, as could a weak one to a uniform strain.", "The Debye temperature is that of a Debye spectrum with the same mean frequency, and can lie far from the usual one, which rests on the sound waves.", "The dispersion's lines are in the reciprocal axes of the conventional cell, and run from Γ up to the wave that doubles the primitive cell. A point with * is interpolated, which is least sure for the lowest branches, and can make a real mode imaginary. Without the LO–TO splitting, its longitudinal modes may be too low at ζ = 0, and any interpolated point is less sure."], "caution": "Some of these results are doubtful; see the notes after them.", "structure": {"cell": {"a": 8.2}, "sites": [["Co", "8c", 0.25, 0.25, 0.25], ["As", "24g", 0, 0.1507, 0.3417]], "relaxed_in": "r²SCAN", "starting_structure": "a measured one from the Crystallography Open Database"}, "values": {"has_imaginary_modes": false, "highest_frequency_cm-1": 327, "optical_frequencies_at_gamma_cm-1": [124, 124, 124, 131, 131, 131, 167, 168, 168, 168, 173, 173, 173, 188, 188, 196, 196, 207, 207, 207, 217, 217, 217, 217, 244, 244, 244, 251, 251, 251, 258, 269, 269, 290, 290, 290, 299, 305, 305, 305, 311, 311, 319, 319, 319], "frequencies_at_zone_boundary_cm-1": {"N": [88, 90, 95, 110, 114, 126, 131, 132, 134, 150, 158, 161, 165, 170, 174, 178, 182, 185, 189, 198, 206, 208, 208, 209, 210, 217, 222, 225, 243, 250, 250, 252, 261, 264, 269, 269, 293, 297, 300, 300, 302, 303, 305, 313, 314, 318, 321, 327], "H": [90, 90, 90, 124, 124, 124, 128, 128, 128, 136, 136, 136, 175, 175, 175, 189, 189, 195, 195, 195, 204, 211, 211, 211, 226, 226, 226, 230, 230, 243, 249, 249, 266, 266, 266, 278, 278, 278, 283, 299, 299, 299, 313, 318, 318, 318, 327, 327]}, "dispersion_cm-1": {"(ζ, 0, 0)": {"ζ = 0": [0, 0, 0, 124, 124, 124, 131, 131, 131, 167, 168, 168, 168, 173, 173, 173, 188, 188, 196, 196, 207, 207, 207, 217, 217, 217, 217, 244, 244, 244, 251, 251, 251, 258, 269, 269, 290, 290, 290, 299, 305, 305, 305, 311, 311, 319, 319, 319], "ζ = 1/2*": [68, 68, 109, 110, 111, 122, 131, 133, 134, 146, 155, 163, 165, 172, 172, 175, 189, 191, 191, 194, 203, 207, 210, 217, 218, 218, 224, 233, 236, 243, 255, 258, 261, 261, 266, 267, 288, 288, 295, 299, 304, 308, 308, 314, 314, 316, 321, 325], "ζ = 1": [90, 90, 90, 124, 124, 124, 128, 128, 128, 136, 136, 136, 175, 175, 175, 189, 189, 195, 195, 195, 204, 211, 211, 211, 226, 226, 226, 230, 230, 243, 249, 249, 266, 266, 266, 278, 278, 278, 283, 299, 299, 299, 313, 318, 318, 318, 327, 327]}, "(ζ, ζ, 0)": {"ζ = 0": [0, 0, 0, 124, 124, 124, 131, 131, 131, 167, 168, 168, 168, 173, 173, 173, 188, 188, 196, 196, 207, 207, 207, 217, 217, 217, 217, 244, 244, 244, 251, 251, 251, 258, 269, 269, 290, 290, 290, 299, 305, 305, 305, 311, 311, 319, 319, 319], "ζ = 1/4*": [50, 57, 84, 117, 117, 122, 127, 132, 133, 160, 162, 162, 167, 169, 172, 176, 189, 194, 197, 199, 202, 205, 209, 211, 211, 220, 221, 230, 241, 249, 250, 256, 260, 263, 264, 267, 292, 295, 297, 299, 303, 304, 308, 308, 312, 318, 319, 323], "ζ = 1/2": [88, 90, 95, 110, 114, 126, 131, 132, 134, 150, 158, 161, 165, 170, 174, 178, 182, 185, 189, 198, 206, 208, 208, 209, 210, 217, 222, 225, 243, 250, 250, 252, 261, 264, 269, 269, 293, 297, 300, 300, 302, 303, 305, 313, 314, 318, 321, 327]}, "(ζ, ζ, ζ)": {"ζ = 0": [0, 0, 0, 124, 124, 124, 131, 131, 131, 167, 168, 168, 168, 173, 173, 173, 188, 188, 196, 196, 207, 207, 207, 217, 217, 217, 217, 244, 244, 244, 251, 251, 251, 258, 269, 269, 290, 290, 290, 299, 305, 305, 305, 311, 311, 319, 319, 319], "ζ = 1/2*": [90, 90, 114, 114, 114, 132, 132, 132, 141, 141, 141, 152, 182, 182, 182, 184, 184, 187, 191, 191, 191, 203, 203, 203, 215, 215, 215, 228, 228, 228, 265, 265, 265, 266, 269, 269, 297, 297, 297, 308, 308, 308, 308, 308, 311, 320, 320, 320], "ζ = 1": [90, 90, 90, 124, 124, 124, 128, 128, 128, 136, 136, 136, 175, 175, 175, 189, 189, 195, 195, 195, 204, 211, 211, 211, 226, 226, 226, 230, 230, 243, 249, 249, 266, 266, 266, 278, 278, 278, 283, 299, 299, 299, 313, 318, 318, 318, 327, 327]}}, "density_of_states": {"bin_width_cm-1": 20, "percent_of_modes": [0, 0, 0, 1, 3, 5, 8, 5, 9, 9, 13, 6, 6, 9, 7, 14, 4]}, "mean_frequency_cm-1": 216, "mean_frequency_by_element_cm-1": {"Co": 269, "As": 198}, "debye_temperature_of_the_mean_frequency_K": 414, "widest_gap_cm-1": 0, "zero_point_energy_meV_per_atom": 40.2, "vibrational_free_energy_meV_per_atom": {"50 K": 40, "100 K": 38, "200 K": 25, "298 K": 2, "600 K": -110, "1000 K": -318}, "vibrational_entropy_J_per_K_mol_atoms": {"50 K": 1.3, "100 K": 6.6, "200 K": 18.1, "298 K": 26.7, "600 K": 43.3, "1000 K": 55.8}, "isochoric_heat_capacity_J_per_K_mol_atoms": {"50 K": 3.7, "100 K": 12.2, "200 K": 20.2, "298 K": 22.6, "600 K": 24.3, "1000 K": 24.7}, "isochoric_specific_heat_at_298_K_J_per_g_K": 0.319, "mean_on_site_force_constant_N_per_m": {"Co": 267, "As": 191}, "rms_displacement_along_one_axis_at_298_K_Å": {"Co": 0.055, "As": 0.064}, "rms_displacement_along_one_axis_at_0_K_Å": {"Co": 0.035, "As": 0.036}}, "ground_state": {"method": "r²SCAN", "program": "dft", "energy_above_hull_meV_per_atom": 0, "magnetic_order": "none"}, "notes_on_the_results": {"notes": ["With so small a gap the electrons are smeared by 0.15 eV, as a metal's are, which can put some of them across it.", "The band gap in r²SCAN is too small for Born charges, so the LO–TO splitting is left out near Γ, and the top of each band of modes may be too low. So may the highest frequency, and any gap between the bands may be too wide or not be real.", "The zone's boundary is listed only where a wave doubles the cell. The softest mode there has 91% of its kinetic energy on As, and moves the atoms mostly across the wavevector. As moves furthest.", "The spectrum has no gap wider than 6 cm⁻¹.", "The remaining notes are on the crystal's structure and ground state.", "In r²SCAN, a gap as narrow as this crystal's is often half the real one, or less."]}, "run_times": {"this_property": ["r²SCAN single point (16 atoms, 6×6×6 k-mesh): 41 s on 4 vCPUs (AMD EPYC).", "r²SCAN single point, 23 runs: from 42 s (16 atoms, 6×6×6 k-mesh) to 3.5 min (32 atoms, 108 k-points) on 16 vCPUs, summing to 38 min.", "phonopy, phonon spectrum and thermal properties from given force constants (16 atoms): 2 s on 4 vCPUs (AMD EPYC).", "phonopy, phonon density of states from given force constants (16 atoms): 2 s on 4 vCPUs (AMD EPYC).", "phonopy, phonon dispersion from given force constants (16 atoms): 2 s on 4 vCPUs (AMD EPYC).", "Together these used 10 vCPU-hours."]}}